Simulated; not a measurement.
{"formula": "Na2Ca3B5O8(SO4)2(OH)2Cl", "space_group": "C2/c", "property": "phonon spectrum", "method": {"name": "harmonic phonons by finite displacements in r²SCAN", "program": "The DFT code for the forces and phonopy 4.13 for the interpolation, with our own scripts for the force constants and sums", "known_error": "In our tests of r²SCAN on insulators without moments, the highest optical frequency at Γ, without any longitudinal shift, was typically 1.3% from the measured one (91 crystals) and the entropy at 298 K 1.2% (62), with nine in ten within about 6 and 4%, but one soft polar mode was 30% too low."}, "notes": ["The force constants are from frozen waves at 6 distinct wavevectors, on a superlattice that is at least 12 Å across.", "The LO–TO splitting is from Born charges and ε∞ found by perturbation theory with r²SCAN.", "The sums over the modes are given whether or not the crystal survives to each temperature, and leave out anharmonicity and thermal expansion.", "An instability between the calculated wavevectors could be missed, as could a weak one to a uniform strain.", "The Debye temperature is that of a Debye spectrum with the same mean frequency, and can lie far from the usual one, which rests on the sound waves.", "The dispersion's lines are in the reciprocal axes of the conventional cell, and run from Γ up to the wave that doubles the primitive cell. A point with * is interpolated, which is least sure for the lowest branches, and can make a real mode imaginary. At ζ = 0 the longitudinal modes have their shift for that direction. Only the lowest and the highest modes are listed, and … stands for the rest.", "Wavevectors q are in the reciprocal axes of the conventional cell.", "The remaining notes are on the crystal's structure and ground state.", "The gap in r²SCAN is typically 20 to 30% too narrow, by our tests."], "structure": {"cell": {"a": 10.088, "b": 7.825, "c": 18.704, "beta": 92.82}, "sites": [["Na", "8f", 0.157, 0.2775, 0.0764], ["Ca", "4e", 0, 0.3928, 0.25], ["Ca", "8f", 0.0879, 0.2595, 0.5975], ["H", "8f", 0.1523, 0.0551, 0.423], ["B", "4e", 0, 0.8067, 0.25], ["B", "8f", 0.1658, 0.0137, 0.8175], ["B", "8f", 0.2397, 0.2694, 0.7496], ["S", "8f", 0.1376, 0.477, 0.4223], ["Cl", "4a", 0, 0, 0], ["O", "8f", 0.0128, 0.4548, 0.3759], ["O", "8f", 0.0397, 0.1017, 0.8151], ["O", "8f", 0.1105, 0.3114, 0.7297], ["O", "8f", 0.1352, 0.345, 0.9499], ["O", "8f", 0.1383, 0.3542, 0.4809], ["O", "8f", 0.154, 0.1425, 0.2725], ["O", "8f", 0.22, 0.0338, 0.3891], ["O", "8f", 0.2291, 0.3709, 0.2096], ["O", "8f", 0.2471, 0.0446, 0.6223]], "relaxed_in": "r²SCAN", "starting_structure": "a calculated one from the Materials Project"}, "values": {"has_imaginary_modes": false, "highest_frequency_cm-1": 3640, "optical_frequencies_at_gamma_cm-1": [52, 55, 59, 59, 75, 84, 84, 85, 92, 98, 99, 103, 107, 109, 109, 111, 114, 118, 121, 126, 126, 129, 130, 130, 133, 138, 138, 144, 144, 146, 148, 152, 153, 155, 155, 160, 161, 162, 166, 168, 174, 174, 175, 177, 180, 184, 184, 187, 191, 197, 204, 209, 211, 212, 213, 221, 221, 224, 224, 225, 226, 229, 234, 238, 242, 255, 261, 266, 269, 274, 276, 276, 284, 284, 284, 321, 321, 337, 338, 352, 352, 354, 356, 371, 372, 390, 392, 443, 443, 452, 454, 457, 458, 469, 470, 471, 471, 494, 497, 499, 501, 524, 524, 528, 528, 558, 563, 575, 577, 591, 593, 598, 599, 605, 612, 619, 619, 623, 626, 632, 633, 634, 635, 636, 636, 640, 641, 658, 658, 695, 695, 706, 708, 721, 721, 745, 746, 755, 755, 828, 828, 838, 838, 865, 865, 895, 896, 934, 937, 938, 939, 953, 960, 985, 987, 989, 990, 1024, 1039, 1046, 1061, 1066, 1069, 1073, 1089, 1089, 1090, 1090, 1095, 1106, 1108, 1129, 1134, 1142, 1142, 1176, 1177, 1178, 1189, 1217, 1233, 1234, 1239, 1358, 1358, 1360, 1363, 1408, 1408, 1430, 1444, 3611, 3618, 3637, 3638], "frequencies_at_zone_boundary_cm-1": {"q = (0, 0, 1/2)": [28, 28, 32, 32, 51, 51, 76, 76, 78, 78, 89, 89, 95, 95, 103, 103, 108, 108, 112, 112, 121, 121, 127, 127, 131, 131, 133, 133, 139, 139, 144, 144, 148, 148, 152, 152, 157, 157, 161, 161, 167, 167, 173, 173, 174, 174, 176, 176, 184, 184, 191, 191, 199, 199, 209, 209, 214, 214, 221, 221, 223, 223, 227, 227, 235, 235, 248, 248, 262, 262, 271, 271, 274, 274, 283, 283, 292, 292, 321, 321, 338, 338, 352, 352, 355, 355, 372, 372, 391, 391, 443, 443, 453, 453, 458, 458, 470, 470, 471, 471, 496, 496, 500, 500, 524, 524, 528, 528, 562, 562, 576, 576, 592, 592, 599, 599, 612, 612, 619, 619, 626, 626, 632, 632, 634, 634, 636, 636, 640, 640, 658, 658, 695, 695, 708, 708, 721, 721, 746, 746, 755, 755, 828, 828, 838, 838, 865, 865, 896, 896, 936, 936, 938, 938, 960, 960, 987, 987, 990, 990, 1039, 1039, 1062, 1062, 1069, 1069, 1089, 1089, 1090, 1090, 1095, 1095, 1107, 1107, 1134, 1134, 1142, 1142, 1176, 1176, 1189, 1189, 1234, 1234, 1239, 1239, 1358, 1358, 1363, 1363, 1408, 1408, 1444, 1444, 3618, 3618, 3637, 3637], "q = (1/2, 1/2, 0)": [38, 66, 70, 72, 77, 80, 82, 91, 95, 95, 96, 101, 104, 106, 109, 111, 117, 119, 120, 123, 125, 127, 128, 133, 135, 136, 140, 143, 144, 146, 148, 150, 151, 155, 158, 159, 161, 165, 167, 169, 171, 171, 174, 175, 176, 177, 181, 183, 186, 191, 192, 193, 194, 198, 202, 203, 205, 209, 220, 221, 227, 228, 233, 236, 238, 240, 241, 244, 244, 248, 262, 263, 269, 269, 273, 275, 286, 289, 317, 317, 346, 346, 356, 357, 360, 361, 373, 373, 397, 397, 423, 423, 450, 451, 455, 458, 466, 467, 469, 469, 470, 472, 492, 495, 527, 528, 540, 547, 565, 571, 578, 586, 586, 600, 603, 605, 605, 606, 610, 618, 625, 626, 631, 631, 636, 636, 638, 640, 641, 642, 661, 661, 694, 694, 701, 702, 719, 719, 733, 733, 760, 760, 826, 826, 856, 858, 876, 876, 910, 911, 925, 928, 938, 939, 974, 978, 987, 987, 989, 989, 1028, 1028, 1051, 1054, 1069, 1073, 1076, 1076, 1078, 1088, 1095, 1099, 1114, 1114, 1133, 1143, 1149, 1150, 1167, 1168, 1191, 1197, 1207, 1228, 1232, 1242, 1361, 1362, 1403, 1404, 1416, 1416, 1422, 1425, 3611, 3612, 3638, 3638], "q = (1/2, 1/2, 1/2)": [39, 65, 70, 75, 79, 80, 84, 88, 93, 94, 96, 103, 104, 105, 110, 112, 116, 118, 120, 123, 125, 127, 128, 133, 134, 138, 141, 142, 143, 145, 148, 149, 153, 154, 158, 161, 162, 165, 166, 167, 171, 173, 174, 174, 175, 178, 181, 182, 186, 188, 192, 194, 194, 199, 200, 202, 210, 212, 218, 221, 224, 230, 233, 236, 238, 241, 243, 243, 245, 245, 262, 263, 268, 270, 273, 275, 287, 288, 317, 317, 345, 347, 356, 357, 360, 361, 373, 373, 397, 397, 423, 423, 450, 451, 455, 458, 466, 466, 469, 469, 470, 472, 492, 494, 527, 528, 540, 547, 565, 571, 578, 586, 586, 601, 602, 605, 605, 607, 609, 618, 625, 626, 631, 631, 636, 637, 637, 640, 640, 642, 661, 661, 694, 694, 701, 702, 719, 719, 733, 733, 760, 760, 826, 826, 856, 858, 876, 876, 910, 911, 926, 927, 938, 939, 976, 976, 986, 988, 989, 989, 1027, 1029, 1050, 1054, 1069, 1071, 1075, 1078, 1079, 1088, 1094, 1100, 1112, 1117, 1132, 1142, 1149, 1150, 1167, 1169, 1187, 1201, 1206, 1228, 1232, 1242, 1361, 1362, 1403, 1404, 1416, 1416, 1424, 1424, 3611, 3612, 3638, 3638], "q = (1, 0, 0)": [61, 64, 65, 68, 75, 77, 87, 90, 94, 99, 104, 108, 113, 114, 116, 119, 120, 123, 126, 127, 131, 133, 133, 141, 141, 146, 146, 148, 152, 155, 155, 155, 157, 158, 160, 167, 168, 168, 170, 170, 173, 176, 177, 178, 182, 186, 187, 190, 190, 191, 197, 197, 199, 201, 211, 212, 216, 217, 222, 223, 226, 228, 228, 235, 238, 238, 242, 242, 245, 246, 253, 253, 266, 271, 275, 278, 279, 283, 340, 343, 354, 355, 362, 362, 367, 367, 368, 369, 398, 398, 407, 408, 431, 431, 450, 451, 455, 455, 464, 464, 468, 469, 503, 506, 525, 530, 534, 537, 544, 552, 565, 567, 583, 590, 604, 606, 608, 610, 614, 614, 623, 625, 634, 634, 634, 636, 639, 640, 641, 643, 685, 685, 685, 686, 699, 700, 730, 730, 739, 740, 752, 752, 797, 798, 837, 837, 896, 896, 897, 900, 937, 940, 964, 964, 974, 976, 987, 987, 988, 990, 1042, 1045, 1055, 1056, 1066, 1070, 1075, 1084, 1086, 1090, 1095, 1096, 1107, 1107, 1137, 1140, 1141, 1144, 1160, 1166, 1189, 1198, 1210, 1226, 1234, 1239, 1342, 1342, 1380, 1380, 1429, 1429, 1450, 1453, 3611, 3611, 3639, 3640], "q = (1, 0, 1/2)": [63, 63, 66, 66, 77, 77, 90, 90, 95, 95, 105, 105, 111, 111, 118, 118, 124, 124, 127, 127, 132, 132, 135, 135, 142, 142, 150, 150, 152, 152, 156, 156, 159, 159, 164, 164, 168, 168, 170, 170, 174, 174, 177, 177, 184, 184, 186, 186, 190, 190, 198, 198, 200, 200, 213, 213, 213, 213, 224, 224, 228, 228, 231, 231, 238, 238, 242, 242, 246, 246, 253, 253, 269, 269, 275, 275, 282, 282, 341, 341, 354, 354, 362, 362, 367, 367, 369, 369, 398, 398, 408, 408, 431, 431, 451, 451, 455, 455, 464, 464, 469, 469, 504, 504, 528, 528, 535, 535, 549, 549, 566, 566, 587, 587, 605, 605, 610, 610, 614, 614, 624, 624, 634, 634, 635, 635, 640, 640, 642, 642, 685, 685, 686, 686, 699, 699, 730, 730, 739, 739, 752, 752, 797, 797, 837, 837, 896, 896, 898, 898, 938, 938, 964, 964, 975, 975, 987, 987, 989, 989, 1043, 1043, 1055, 1055, 1067, 1067, 1080, 1080, 1088, 1088, 1095, 1095, 1107, 1107, 1138, 1138, 1143, 1143, 1164, 1164, 1191, 1191, 1219, 1219, 1237, 1237, 1342, 1342, 1380, 1380, 1429, 1429, 1452, 1452, 3611, 3611, 3639, 3639]}, "dispersion_cm-1": {"(ζ, 0, 0)": {"ζ = 0": [0, 0, 0, 52, 55, 59, 59, 75, 84, 84, 85, 92, 98, 99, 103, 107, 109, "…", 1444, 3617, 3618, 3637, 3638], "ζ = 1/2*": [57, 58, 62, 70, 71, 74, 84, 86, 90, 92, 97, 101, 103, 106, 109, "…", 1445, 3612, 3613, 3639, 3640], "ζ = 1": [61, 64, 65, 68, 75, 77, 87, 89, 94, 99, 104, 108, 113, 114, 116, "…", 1453, 3611, 3611, 3639, 3639]}, "(0, ζ, 0)": {"ζ = 0": [0, 0, 0, 52, 55, 59, 59, 76, 84, 84, 85, 92, 98, 99, 103, 109, 109, "…", 1444, 3611, 3618, 3637, 3638], "ζ = 1/2*": [55, 62, 67, 76, 76, 84, 86, 89, 93, 96, 98, 102, 102, 106, 109, "…", 1432, 3611, 3612, 3637, 3638], "ζ = 1": [61, 64, 65, 68, 75, 77, 87, 89, 94, 99, 104, 108, 113, 114, 116, "…", 1453, 3611, 3611, 3639, 3639]}, "(0, 0, ζ)": {"ζ = 0": [0, 0, 0, 52, 55, 59, 59, 75, 84, 84, 85, 92, 98, 99, 105, 107, 109, 109, "…", 1444, 1444, 3618, 3618, 3637, 3638], "ζ = 1/4*": [15, 16, 28, 43, 45, 62, 67, 75, 82, 83, 87, 92, 93, 101, 102, "…", 1444, 1444, 3618, 3618, 3637, 3637], "ζ = 1/2": [28, 28, 32, 32, 51, 51, 75, 75, 78, 78, 89, 89, 95, 95, 103, 103, 108, 108, 112, 112, 121, 121, 127, 127, 131, 131, 133, 133, 139, 139, "…", 1363, 1363, 1408, 1408, 1444, 1444, 3618, 3618, 3637, 3637]}}, "density_of_states": {"bin_width_cm-1": 200, "percent_of_modes": [27, 18, 13, 14, 9, 11, 4, 2, 0, 0, 0, 0, 0, 0, 0, 0, 0, 0, 2]}, "mean_frequency_cm-1": 604, "mean_frequency_by_element_cm-1": {"Na": 159, "Ca": 200, "H": 1675, "B": 889, "S": 689, "Cl": 154, "O": 538}, "debye_temperature_of_the_mean_frequency_K": 1159, "widest_gap_cm-1": 2158, "branch_groups": [{"branches": 88, "range_cm-1": [0, 376], "kinetic_energy_percent": {"O": 50, "Ca": 20, "Na": 14}}, {"branches": 16, "range_cm-1": [390, 506], "kinetic_energy_percent": {"O": 91}}, {"branches": 38, "range_cm-1": [523, 761], "kinetic_energy_percent": {"O": 66, "B": 17, "H": 10}}, {"branches": 4, "range_cm-1": [797, 858], "kinetic_energy_percent": {"B": 50, "O": 47}}, {"branches": 4, "range_cm-1": [865, 911], "kinetic_energy_percent": {"O": 53, "B": 45}}, {"branches": 10, "range_cm-1": [923, 997], "kinetic_energy_percent": {"O": 64, "B": 31}}, {"branches": 26, "range_cm-1": [1022, 1249], "kinetic_energy_percent": {"O": 45, "B": 24, "S": 19, "H": 11}}, {"branches": 8, "range_cm-1": [1342, 1453], "kinetic_energy_percent": {"B": 72, "O": 28}}, {"branches": 2, "range_cm-1": [3611, 3624], "kinetic_energy_percent": {"H": 94}}, {"branches": 2, "range_cm-1": [3637, 3640], "kinetic_energy_percent": {"H": 94}}], "zero_point_energy_meV_per_atom": 112.4, "vibrational_free_energy_meV_per_atom": {"50 K": 112, "100 K": 111, "200 K": 103, "298 K": 90, "600 K": 20, "1000 K": -121}, "vibrational_entropy_J_per_K_mol_atoms": {"50 K": 1.1, "100 K": 4.2, "200 K": 10.4, "298 K": 15.7, "600 K": 28.1, "1000 K": 39.3}, "isochoric_heat_capacity_J_per_K_mol_atoms": {"50 K": 2.6, "100 K": 6.5, "200 K": 11.5, "298 K": 15.0, "600 K": 20.5, "1000 K": 22.8}, "isochoric_specific_heat_at_298_K_J_per_g_K": 0.81, "mean_on_site_force_constant_N_per_m": {"Na": 40, "Ca": 111, "H": 274, "B": 590, "S": 1267, "Cl": 58, "O": 407}, "rms_displacement_along_one_axis_at_298_K_Å": {"Na": 0.141, "Ca": 0.091, "H": 0.165, "B": 0.077, "S": 0.084, "Cl": 0.126, "O": 0.106}, "rms_displacement_along_one_axis_at_0_K_Å": {"Na": 0.073, "Ca": 0.05, "H": 0.139, "B": 0.052, "S": 0.043, "Cl": 0.061, "O": 0.06}, "rms_displacement_by_axis_at_298_K_Å": {"Na": {"a": 0.131, "b": 0.146, "c": 0.144}, "Ca": {"a": 0.09, "b": 0.095, "c": 0.089}, "H": {"a": 0.144, "b": 0.206, "c": 0.135}, "B": {"a": 0.069, "b": 0.077, "c": 0.085}, "S": {"a": 0.081, "b": 0.088, "c": 0.084}, "Cl": {"a": 0.13, "b": 0.119, "c": 0.125}, "O": {"a": 0.1, "b": 0.108, "c": 0.11}}}, "ground_state": {"method": "r²SCAN", "program": "dft", "energy_above_hull_meV_per_atom": 0, "magnetic_order": "none"}, "notes_on_the_results": {"notes": ["The optical frequencies at Γ are without the shift of the longitudinal modes, which takes none above the highest.", "The zone's boundary is listed only where a wave doubles the cell. The softest mode there has 48% of its kinetic energy on O and 20% on Ca, and moves the atoms mostly along b."]}, "run_times": {"this_property": ["r²SCAN single point, 461 runs: from 24 s (66 atoms, 32 k-points) to 3.3 min (132 atoms, 16 k-points) on 16 vCPUs, summing to 11 h.", "r²SCAN DFPT permittivity and Born charges with their ground state (66 atoms, 16 k-points, further k-points of its own for the field's response): 95 s on 16 vCPUs (Intel Xeon).", "phonopy, phonon spectrum and thermal properties from given force constants (66 atoms): 20 s on 4 vCPUs (AMD EPYC).", "phonopy, phonon density of states from given force constants (66 atoms): 6 s on 4 vCPUs (AMD EPYC).", "phonopy, phonon dispersion from given force constants (66 atoms): 3 s on 4 vCPUs (AMD EPYC).", "Together these used 170 vCPU-hours."]}}